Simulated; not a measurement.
{"formula": "Ba2BiNbO6", "space_group": "C2/m", "property": "refractive index and optical absorption", "method": {"name": "r²SCAN by independent particles, moved to HSE06's gap, without excitons, local fields, phonons or spin–orbit coupling", "program": "dft", "known_error": "In our tests on 54 crystals with direct gaps over 1.2 eV, it missed the refractive index measured below the gap by 3% on average, while Abbe numbers were about a quarter too high, and absorption near the edge was often only half the measured."}, "notes": ["If p, d or f levels of Bi form a band edge, spin–orbit coupling mixes them, which can shrink the spread between polarisations.", "The onsets share the error of HSE06's gap. In our tests on 25 oxides of early transition metals to which it gave 2 to 4 eV, HSE06 missed the measured gap, mostly an edge of absorption, by 0.4 eV on average, and was usually too wide.", "Coordinates of k are in the reciprocal axes of the conventional cell.", "The remaining notes are on the crystal's structure and ground state.", "With spin–orbit coupling a gap in r²SCAN is usually too narrow, so it needn't be nearer the real one than the gap without."], "caution": "Some of these results are doubtful; see the notes after them.", "structure": {"cell": {"a": 10.46, "b": 6.044, "c": 6.111, "beta": 125.28}, "sites": [["Ba", "4i", 0.2489, 0, 0.744], ["Bi", "2a", 0, 0, 0], ["Nb", "2d", 0, 0.5, 0.5], ["O", "4i", 0.271, 0, 0.2066], ["O", "8j", 0.0351, 0.2675, 0.3075]], "relaxed_in": "r²SCAN", "starting_structure": "a calculated one from the Alexandria database"}, "values": {"refractive_index_at_long_wavelengths": 2.26, "electronic_permittivity": 5.1, "refractive_index_at_589_nm": 2.35, "refractive_index_at_589_nm_by_polarisation": {"along b": 2.35, "at 6° from a": 2.35, "nearly perpendicular to the ab plane": 2.36}, "birefringence_at_long_wavelengths": 0.017, "birefringence_at_589_nm": 0.012, "abbe_number": 17, "onset_of_direct_absorption_at_1_per_μm_eV": 3.21, "onset_above_band_gap_eV": 0.12, "onset_of_direct_absorption_at_10_per_μm_eV": 3.78, "direct_absorption_at_589_nm_per_μm": 0, "efficiency_of_an_ideal_solar_cell_0.5_μm_thick_by_direct_absorption_percent": 2.6}, "ground_state": {"method": "r²SCAN", "program": "dft", "energy_above_hull_meV_per_atom": 22, "magnetic_order": "none"}, "notes_on_the_results": {"notes": ["Every transition is moved up by 0.72 eV, which makes the least direct gap 3.15 eV, as in HSE06. The band gap in HSE06 is 3.09 eV, and without phonons nothing is absorbed between the two.", "The transition across r²SCAN's least direct gap, at the zone-boundary point k = (1, 0, −0.5), is allowed: its Kane energy 2|p|²/m is 1.33 eV, as a mean over polarisations.", "Some polarisation reaches 1 per μm at 3.17 eV, and at 3.35 eV all of them do, a spread of 0.18 eV. The first polarisation lies along b and the last at 20° from c, 90° apart.", "Up to 10 eV, the mean ε₂, smoothed by 0.1 eV, has peaks of 1.8 at 4.0 eV, 9.2 at 6.0 eV and 4.1 at 7.8 eV.", "Sunlight (AM1.5G) offers 1.4 mA/cm² above the band gap of 3.09 eV, of which a film 500 nm thick on a mirror, with no reflection at its front, absorbs 1.0 by direct transitions. With only the radiative loss of a perfect absorber with that gap, a film's efficiency would be 2.6%.", "Spin–orbit coupling, which is left out, narrows the least direct gap by 0.43 eV, and may move the onsets by as much. The Abbe number would be lower, with the edge so near to blue light. A solar cell's efficiency could be far from this one.", "The remaining notes are on the crystal's structure and ground state.", "Without spin–orbit coupling, a wide gap in r²SCAN of an oxide of Bi is typically within about 10% of the measured edge of absorption."]}, "run_times": {"this_property": ["HSE06 single point with band energies (10 atoms, 4×4×4 k-mesh, bands at 1 k-point): 15 s on 16 vCPUs (Intel Xeon).", "r²SCAN single point with independent-particle optics (10 atoms, 5×5×5 k-mesh, 91 bands, k·p interpolation between the k-points): 42 s on 4 vCPUs (Intel Xeon).", "r²SCAN single point with independent-particle optics (10 atoms, 5×5×5 k-mesh, 1 k-point for the optics, 31 empty bands): 18 s on 4 vCPUs (Intel Xeon).", "Together these used 8.0 vCPU-minutes."]}}